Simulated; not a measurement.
{"series": "cyclo[C(O)CH2CH2CHCHCH2CH2CH]*, on the clean faces of conductors", "what_changes": "the face", "about": "These values are gathered from the members' own records, and the series may have further members that aren't given here. A pair of members is compared in the methods that have both. The methods disagree on it if two put it in opposite orders, each by more than any stated margin, and it's otherwise too close to tell if one is within that margin. Signs are counted likewise. A percentage is null where the mean size is within the margin. Agreement between methods doesn't show that they're right.", "quantities": [{"quantity": "the energy of H2O(g) + 8 CH4(g) → cyclo[C(O)CH2CH2CHCHCH2CH2CH]* + 11.5 H2(g), in eV", "methods_and_checks": ["Plane-wave PAW DFT. rev-vdW-DF2 made the structures and vibrations, from starts that learned potentials proposed, and r²SCAN+rVV10, optB88-vdW and RPBE are single points on those structures. optB88-vdW is close kin to rev-vdW-DF2, so their agreement shows little, and RPBE has no dispersion, so it binds large fragments too weakly. A star marks what is adsorbed. Each fragment is alone in its cell on a clean face, where a film that grows is crowded and rough. Energies are electronic, with no zero-point energy unless they say so. Against 9 binding energies of H, O and small molecules on Ru, Rh and Ir, derived from measurements, the mean absolute error was 0.33 eV (29% of the mean size) in rev-vdW-DF2, 0.49 (43%) in r²SCAN+rVV10, 0.33 (29%) in optB88-vdW and 0.29 (25%) in RPBE. In rev-vdW-DF2, all of them were too strong. RPBE's error is mostly that of NH₃ and two alkanes, which it binds too weakly or not at all. In rev-vdW-DF2, 7 differences between them of over 0.2 eV (0.61 on average) were 25% off, and 100% had the right sign. So rev-vdW-DF2 missed our pass mark (0.2 eV and 25%, with differences under 50% off and 85% right in sign). Trends between faces are barely tested. No measured case had a halogen, a precursor or a large ligand, or was on Mo or a compound."], "members": [{"member": "Cu(111)", "rev-vdW-DF2": 8.09, "r²SCAN+rVV10": 8.76, "optB88-vdW": 7.88, "RPBE": 11.01}, {"member": "Pt(111)", "rev-vdW-DF2": 6.88, "r²SCAN+rVV10": 7.43, "optB88-vdW": 6.82, "RPBE": 10.26}], "agreement": {"margin": 0.05, "all methods but RPBE": {"on_each_member's_sign": {"agree": 2, "disagree": 0}, "on_each_pair's_order": {"agree": 1, "disagree": 0}}, "all methods": {"on_each_member's_sign": {"agree": 2, "disagree": 0}, "on_each_pair's_order": {"agree": 1, "disagree": 0}}, "r²SCAN+rVV10 against rev-vdW-DF2": {"on_each_member's_sign": {"agree": 2, "disagree": 0}, "on_each_pair's_order": {"agree": 1, "disagree": 0}, "mean_difference": 0.61, "mean_absolute_difference_as_percent_of_the_mean_size": 8.1, "mean_absolute_difference_in_changes_between_members_as_percent_of_their_mean_size": 9.9}, "optB88-vdW against rev-vdW-DF2": {"on_each_member's_sign": {"agree": 2, "disagree": 0}, "on_each_pair's_order": {"agree": 1, "disagree": 0}, "mean_difference": -0.135, "mean_absolute_difference_as_percent_of_the_mean_size": 1.8, "mean_absolute_difference_in_changes_between_members_as_percent_of_their_mean_size": 12.4}, "RPBE against rev-vdW-DF2": {"on_each_member's_sign": {"agree": 2, "disagree": 0}, "on_each_pair's_order": {"agree": 1, "disagree": 0}, "mean_difference": 3.15, "mean_absolute_difference_as_percent_of_the_mean_size": 42.1, "mean_absolute_difference_in_changes_between_members_as_percent_of_their_mean_size": 38.0}}}]}